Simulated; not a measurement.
{"formula": "Mn3Ni", "space_group": "P6_3/mmc", "property": "magnetocrystalline anisotropy and orbital moments", "method": {"name": "r²SCAN with spin–orbit coupling, in the projected form, by second variation, summed by tetrahedra, without the spins' canting", "program": "dft", "known_error": "On 20 ferromagnetic metals in our tests, given their measured structures and orders, it had the measured easy direction for 16 and the anisotropy constant within a factor of two for 10, but another order can reverse its sign. r²SCAN has no unique form for spins that can tilt. On 60 random magnets with small cells, in the DFT code but with smearing, older PAW data and coarser k-meshes, the spin–orbit part in its multicollinear form, which we trust less, differed from the projected form's by a median of 21%, and had the other sign for 6."}, "notes": ["The anisotropy field is 2K/M, the magnetic hardness is √(K/μ₀M²), and the bound on the energy product is for a coercivity as large as that field.", "The anisotropy is for 0 K, and includes the dipolar energy. We haven't tested the orbital moments against measurements.", "The remaining notes are on the crystal's structure and ground state.", "r²SCAN can give a metal moments that are too large, or that the real one lacks, and can choose the wrong order.", "r²SCAN's large moments on Mn made several metals' volumes over 5% too large in our tests."], "caution": "The crystal's structure or ground state is in some doubt; see the notes after the results.", "values": {"anisotropy_constant_MJ_per_m3": 0.6, "anisotropy_energy_meV_per_magnetic_atom": 0.064, "easy_axis": "b", "hard_axis": "[210]", "direction_is_clear_of_the_k_point_error": true, "anisotropy_field_T": 1.9, "magnetic_hardness_parameter": 1.09, "bound_on_the_energy_product_kJ_per_m3": 126, "spin_magnetisation_T": 0.79, "orbital_moments_μB": {"spins along b": {"Mn": 0.01, "Ni": 0.016}, "spins along c": {"Mn": 0.01, "Ni": 0.022}}}, "structure": {"cell": {"a": 5.273, "c": 4.309}, "sites": [["Mn", "6h", 0.8291, 0.6582, 0.25], ["Ni", "2c", "1/3", "2/3", 0.25]], "relaxed_in": "r²SCAN", "starting_structure": "a calculated one from the Open Quantum Materials Database"}, "ground_state": {"method": "r²SCAN", "program": "dft", "energy_above_hull_meV_per_atom": 22, "magnetic_order": "ferrimagnetic"}, "notes_on_the_results": {"notes": ["In the calculated order, spins are opposed in 2/3 of the Mn–Mn pairs at 2.57 Å and in 2/3 at 2.66 Å. The real crystal's pattern can be another.", "Spin–orbit coupling is added to the collinear state by second variation. In r²SCAN the spin moments within atomic spheres are Mn 3.51 and −3.71; Ni 0.32 μB. The magnetic atoms are taken to be those of Mn.", "The easiest direction is b. Spins along c cost 0.064 meV per magnetic atom more, and along [210], the hardest, 0.080. The barrier between the first two is K = 0.60 MJ/m³, to within about 0.01 from the k-points and how they are summed. The order has less symmetry than the crystal, and these directions are for one of its domains.", "In meV per magnetic atom, the energy along c less that along b is made of +0.0315 from spin–orbit coupling in second variation with smearing, +0.0002 from removing the smearing and +0.0327 from the dipolar fields between the atoms (without a sample's shape). Half the change in each element's spin–orbit energy is Mn +0.0054, Ni +0.0266. That splits what two elements cause together equally between them, and would add up to the first part if second order were exact.", "Orbital moments are means over a site's atoms, projected on orthogonalised (Löwdin) atomic orbitals, in second variation, and positive where parallel to the atom's spin.", "The dipolar part is summed over the spin density of the run without spin–orbit coupling. It leaves out each atom's field on itself, taking an atom to be all the points that lie nearest to it. With touching spheres as the atoms, it would be +0.0329 meV per magnetic atom, in place of +0.0327.", "In its projected form, r²SCAN sees the spin density only along the direction that is being tested, so a tilt of the spins away from that direction has no exchange field. Symmetry lets the spins cant when they lie along some of these directions. The projected form leaves out the energy of that canting, which can exceed the whole anisotropy, and reverse its sign.", "The finest k-mesh has 3,528 points. The directions' energies are summed on it by tetrahedra, which have no smearing but converge more slowly with the k-mesh. The density, the spin and orbital moments and the elements' shares have a Gaussian smearing of 0.1 eV. The PAW data and the cutoff, of 528 eV, are the defaults of the DFT code.", "The remaining notes are on the crystal's structure and ground state.", "Another structure of this formula, one built by analogy with a form of Mn₃Fe, in space group P4/mmm, lies 15 meV per atom below the crystal.", "A non-collinear magnetic order, of which none was calculated, is likely to be lower.", "In its magnetic order, a distortion strains the crystal by up to 0.7% and shifts atoms by up to 0.07 Å, which is averaged out in the structure that is given."]}, "run_times": {"this_property": ["r²SCAN single point (8 atoms, 441 k-points, spin-polarised): 16 s on 4 vCPUs (Intel Xeon).", "NumPy and SciPy, dipolar sum over the spin density: 2 s on 4 vCPUs (Intel Xeon).", "r²SCAN single point with force-theorem magnetic anisotropy, continued from the converged state (8 atoms, 441 k-points, 3,528-point k-mesh for the non-self-consistent bands, spin-polarised): 3.0 min on 4 vCPUs (Intel Xeon).", "Together these used 13 vCPU-minutes."]}}